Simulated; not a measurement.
{"formula": "RbK2H3", "space_group": "P-3m1", "property": "effective masses", "method": {"name": "r²SCAN without spin–orbit coupling or phonons, as the bare bands' conductivity masses, averaged over each edge's carriers at 300 K", "program": "The DFT code and BoltzTraP2 26.3.1", "known_error": "In our tests against HSE06 with spin–orbit coupling, r²SCAN's mean masses were 8% off for the electrons of 12 semiconductors and 13% off for the holes of nine, which were mostly too light."}, "notes": ["A carrier's mass is the harmonic mean over directions.", "The distance to the next band is the least at one k-point, among the states within 0.1 eV of the edge.", "The remaining notes are on the crystal's structure and ground state.", "The gap in r²SCAN is typically 20 to 30% too narrow, by our tests."], "structure": {"cell": {"a": 4.079, "c": 10.022}, "sites": [["Rb", "1a", 0, 0, 0], ["K", "2d", "1/3", "2/3", 0.3387], ["H", "1b", 0, 0, 0.5], ["H", "2d", "1/3", "2/3", 0.822]], "relaxed_in": "r²SCAN", "starting_structure": "a calculated one from the Open Quantum Materials Database"}, "values": {"electron_mass_mₑ": 0.53, "electron_density_of_states_mass_mₑ": 1.2, "effective_density_of_conduction_states_at_300_K_per_cm3": 3.2e+19, "conduction_bottom_at": "A", "distance_to_the_next_conduction_band_eV": 1.16, "hole_mass_mₑ": 1.6, "hole_masses_by_direction_mₑ": {"in the ab plane": 1.6, "along c": 1.6}, "hole_density_of_states_mass_mₑ": 5.1, "effective_density_of_valence_states_at_300_K_per_cm3": 2.9e+20, "valence_top_at": "A", "distance_to_the_next_valence_band_eV": 0.13}, "ground_state": {"method": "r²SCAN", "program": "dft", "energy_above_hull_meV_per_atom": 4, "magnetic_order": "none"}, "run_times": {"this_property": ["r²SCAN single point with band energies, 4 runs (6 atoms, 72 k-points): from 5 s (bands at 50 k-points) to 12 s (bands at 272 k-points) on 4 vCPUs (Intel Xeon), summing to 38 s.", "r²SCAN single point with band energies, 2 runs (6 atoms, 72 k-points, bands at 320 k-points): 6 s each on 16 vCPUs (Intel Xeon).", "BoltzTraP2, band interpolation and Boltzmann transport (6 atoms, 4 bands, 559 irreducible k-points): 29 s on 4 vCPUs (Intel Xeon).", "Together these used 7.7 vCPU-minutes."]}}